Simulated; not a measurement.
{"formula": "Ag2Ga2Bi", "space_group": "I4/mmm", "property": "orbital make-up of the electronic states", "method": {"name": "r²SCAN, with Löwdin's projections of the states", "program": "our DFT code", "known_error": "In our tests on 61 crystals, our DFT code and VASP agreed within 0.05 eV on a centre and 1 point on a share nine times in ten, but another choice of orbitals often changes a share by 10 to 60% of itself, and typically moves a centre by 0.1 eV, or by 0.3 for an early metal's d and 0.7 for a metal's p."}, "notes": ["Our DFT code projects the states on free atoms' orbitals, made orthogonal by Löwdin's method, and our own script averages over energy, so counts and shares are approximate.", "A shell's centre is the mean energy of the middle 80% of its filled states, over all its element's atoms, and its marks are the means around their 10% and 90% points. Its count includes its share of the bonds, so a formally empty shell has one too.", "Energies are from the Fermi level, and states are counted down to −12 eV, or −17 for Ga 4s, Ga 4p, Bi 6s and Bi 6p. A shell may have gaps between its marks, so its centre is a mean and needn't be a level. Weight in a distant band can pull a mark far out, and the centre too.", "Densities of states are of both spins, and are converged to about 5%, except beside narrow peaks and in dips. Those at the Fermi level are averaged over about 0.1 eV, so beside a steep edge they take in its tail.", "The rest of the states lies in shells that aren't named, such as most elements' outer s, or in no orbital, as between the atoms. Most metals' empty p shells aren't projected on, so their neighbours' counts and shares take in part of that weight.", "These states are calculated without spin–orbit coupling, which would split Bi 6p."], "values": {"filled_shells": {"Ag 4d": {"electrons_per_atom": 9.7, "centre_eV": -5.31, "lower_mark_eV": -6.1, "upper_mark_eV": -4.2}, "Ga 4s": {"electrons_per_atom": 1.3, "centre_eV": -6.07, "lower_mark_eV": -9.3, "upper_mark_eV": -1.2}, "Ga 4p": {"electrons_per_atom": 2.1, "centre_eV": -3.83, "lower_mark_eV": null, "upper_mark_eV": -0.6}, "Bi 6s": {"electrons_per_atom": 1.9, "centre_eV": -10.81, "lower_mark_eV": -11.9, "upper_mark_eV": -4.7}, "Bi 6p": {"electrons_per_atom": 3.3, "centre_eV": -2.73, "lower_mark_eV": -5.9, "upper_mark_eV": -0.5}}, "states_at_the_fermi_level_per_eV_per_atom": 0.39, "mean_states_per_eV_per_atom_in_ranges_from_the_fermi_level": {"−1.5 to 0 eV": 0.4, "−0.3 to 0 eV": 0.41, "0 to 0.3 eV": 0.35, "0 to 1.5 eV": 0.35}, "shares_at_the_fermi_level_percent": {"Ga 4p": 34, "Bi 6p": 33, "Ga 4s": 12, "Ag 4d": 7, "Bi 6s": 2, "the rest": 11}, "states_at_the_fermi_level_per_eV_per_atom_of_its_element": {"Ag 4d": 0.072, "Ga 4s": 0.12, "Ga 4p": 0.33, "Bi 6s": 0.033, "Bi 6p": 0.64}}, "structure": {"cell": {"a": 3.971, "c": 13.088}, "sites": [["Ag", "4e", 0, 0, 0.3916], ["Ga", "4d", 0, 0.5, 0.25], ["Bi", "2a", 0, 0, 0]], "relaxed_in": "r²SCAN", "starting_structure": "a calculated one from the Alexandria database"}, "ground_state": {"method": "r²SCAN", "program": "our DFT code", "energy_above_hull_meV_per_atom": 139, "magnetic_order": "none"}, "notes_on_the_results": {"notes": ["Part of Ga 4p lies far down, among the s bands, which pull its lower mark down to −8.6 eV, so that isn't given as a value.", "Within 1.5 eV of the Fermi level the density of states, per eV and atom and averaged over about 0.1 eV, is highest (0.45) at the upper end of that range. Within 1.5 eV of the Fermi level it is lowest (0.30) at +0.85 eV."]}, "run_times": {"this_property": ["Our DFT code, r²SCAN single point with density of states (5 atoms, 9×9×9 k-mesh, 17×17×17 k-mesh for the density of states): 12 s on 16 vCPUs (Intel Xeon)."]}}